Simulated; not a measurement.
{"formula": "RbPbCrF6", "space_group": "P3", "property": "relaxed structure and formation energy", "method": {"name": "r²SCAN+U (U = 1 eV on Cr)", "program": "dft", "known_error": "On oxides and halides with a U in our tests, it missed measured formation enthalpies by 0.03 eV per atom and volumes by 1% on average. Its competing phases and elements may have used any of our builds. Put on one zero, their energies agreed within 0.13 meV per atom in nine of ten, but about one magnetic run in fifty ended in another state."}, "notes": ["The values with spin–orbit coupling rest on a further run, with no atom moved and the spins started along c. All the others leave it out. In our tests on four compounds of Pb, formation energies lay 0.12 eV per atom below measured enthalpies on average without the coupling, and 0.03 below with it.", "The hull is built from a list of measured and predicted phases of these elements, in the same method. Most of those were relaxed by a learned potential and then loosely by DFT, which in a few left the potential's cell as it was.", "The energies of the metals with a U, and of O₂, F₂ and Cl₂, each have a shift that is fitted to measured formation enthalpies.", "In our tests on fluorides of Cr and Co, the method favoured the metal's higher valence by about 0.2 eV per metal atom, which bears on the energy above the hull.", "A label such as F1 counts that element's sites, in the structure's order.", "The formation energy is relative to bcc Rb, fcc Pb, Cr's fitted energy and F₂'s fitted energy.", "Our list of phases has no other structure of this formula, so none was compared.", "In our tests on five chlorides and bromides, the gap in r²SCAN with a U was up to 1.5 eV too narrow. We have tested no fluoride, whose gap may be several eV too narrow.", "With spin–orbit coupling a gap in r²SCAN+U is usually too narrow, so it needn't be nearer the real one than the gap without.", "r²SCAN+U can choose the wrong magnetic order, or give one to a crystal that really has none."], "caution": "Some of these results are doubtful; see the notes after them.", "structure": {"cell": {"a": 5.722, "c": 4.871}, "sites": [["Rb", "1a", 0, 0, 0], ["Pb", "1b", "1/3", "2/3", 0.4849], ["Cr", "1c", "2/3", "1/3", 0.3353], ["F", "3d", 0.3487, 0.1429, 0.5472], ["F", "3d", 0.481, 0.481, 0.1286]], "relaxed_in": "r²SCAN+U (U = 1 eV on Cr)", "before_relaxation": {"source": "a calculated one from the Alexandria database", "space_group": "P3", "cell": {"a": 5.886, "c": 5.154}, "sites": [["Rb", "1a", 0, 0, 0], ["Pb", "1b", "1/3", "2/3", 0.4982], ["Cr", "1c", "2/3", "1/3", 0.3782], ["F", "3d", 0.3569, 0.1143, 0.5831], ["F", "3d", 0.4596, 0.4508, 0.1753]]}}, "values": {"formation_energy_eV_per_atom": -2.925, "energy_above_hull_meV_per_atom": 18, "band_gap_eV": 3.89, "gap_is_direct": false, "least_direct_gap_eV": 3.97, "density_g_per_cm3": 5.51, "volume_Å3_per_atom": 15.35, "magnetic_order": "ferromagnetic", "kind_of_order_is_decided_in_this_method": false, "net_moment_μB_per_formula_unit": 3.0, "formation_energy_with_spin_orbit_eV_per_atom": -2.884, "band_gap_with_spin_orbit_eV": 3.66, "dimensions_of_bonding": 3, "is_polar": true, "nearest_neighbours_Å": {"Cr–F": 1.89, "Pb–F": 2.4, "Rb–F": 2.81}, "neighbours": {"Rb": "12 F at 2.81 to 3.18 Å [RbF₁₂ anticuboctahedron]", "Pb": "6 F (3 at 2.40 and 3 at 2.70 Å) [3 more F at 3.06 Å]", "Cr": "6 F (3 at 1.89 and 3 at 1.94 Å) [CrF₆ octahedron, angles 84 to 95°]", "F1": "1 Cr at 1.89 Å, 1 Pb at 2.70 Å and 2 Rb at 2.81 and 3.18 Å", "F2": "1 Cr at 1.94 Å, 1 Pb at 2.40 Å (Cr–F–Pb 102°) and 2 Rb at 2.82 and 3.04 Å"}, "shortest_distances_of_other_pairs_Å": {"Pb–Cr": 3.38, "Rb–Cr": 3.69}, "lowest_mixture_of_other_formulas": [{"formula": "Pb2CrF7", "space_group": "P2_1/c", "share_of_atoms": 0.556, "formation_energy_eV_per_atom": -2.793, "structure_is_from": "the Materials Project"}, {"formula": "Rb2CrF5", "space_group": "Pnma", "share_of_atoms": 0.444, "formation_energy_eV_per_atom": -3.13, "structure_is_from": "the Materials Project"}], "energy_above_that_mixture_meV_per_atom": 18}, "notes_on_the_results": {"notes": ["DFT reaches this structure both by itself and after a learned potential has taken the relaxation's first steps. No distortion of lower symmetry was looked for, except any that an order of spins or orbitals brings, so the crystal may be unstable against one.", "Another state ties with parallel spins, which are shown by convention.", "The lowest orders that were compared lie within 1 meV per magnetic atom of each other, so in this method the crystal would order only below about 10 K, if at all, unless other pairs of spins couple more strongly.", "Through its 6 F, Pb shares edges with 3 Cr. Through its 6 F, Cr shares edges with 3 Pb. That count leaves out Rb.", "The magnetic order is undecided, since the lowest states are too close to rank with confidence.", "The gap depends on the order: in r²SCAN+U and on the same k-points, another state, with opposed spins and no net moment, has a gap that is 0.14 eV wider.", "Occupations of the d shells' natural orbitals, out of 1 for each spin, with U = 1 eV on Cr: Cr, majority 0.98 × 2, 0.97, 0.25 × 2 and minority 0.20 × 2, 0.09 × 2, 0.08.", "The band gap is indirect, from a point near k = (0.33, 0.33, 0.18) to L. Both edges of the gap belong to the majority spin. The least direct gap within one spin lies at L. Here k is in the reciprocal axes of the conventional cell."]}, "run_times": {"relaxation_and_ground_state": ["The learned potential PET-OMat, first guess at the structure, which DFT may not use (9 atoms): 11 s on 4 vCPUs (Intel Xeon).", "r²SCAN+U single point, 7 runs: from 6 s (9 atoms, 80 k-points, light settings) to 24 s (9 atoms, 324 k-points, spin-polarised) on 4 vCPUs (Intel Xeon), summing to 88 s.", "r²SCAN+U single point, 3 runs (18 atoms, spin-polarised): from 12 s (36 k-points, light settings) to 54 s (162 k-points) on 16 vCPUs (Intel Xeon), summing to 81 s.", "r²SCAN+U relaxation, 2 runs (9 atoms, spin-polarised): 10 s (80 k-points, 2 steps) and 13 s (4×4×4 k-mesh, 8 steps) on 16 vCPUs (Intel Xeon).", "r²SCAN+U relaxation (9 atoms, 4×4×4 k-mesh, spin-polarised, 8 steps): 39 s on 4 vCPUs (Intel Xeon).", "r²SCAN+U single point with band energies, 3 runs (9 atoms, 324 k-points, spin-polarised): from 11 s (bands at 94 k-points) to 16 s (bands at 107 k-points) on 16 vCPUs, summing to 40 s.", "r²SCAN+U single point with band energies (9 atoms, 4×4×4 k-mesh, bands at 17 k-points, spin-polarised): 15 s on 4 vCPUs (Intel Xeon).", "r²SCAN+U+SOC single point with band energies, 2 runs (9 atoms, 4×4×4 k-mesh): 12 s (bands at 17 k-points) and 17 s (with a search for the band edges over many further k-points) on 16 vCPUs (Intel Xeon).", "Together these used 56 vCPU-minutes."]}}